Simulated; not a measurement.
{"molecule": "InCl2I", "what": "The cross section and rate for the ionisation of dichloroiodoindium by electrons, with its polarisability, in the gas", "formula": "Cl2IIn", "about": "Each species is calculated as one molecule in vacuum, in its lowest form found. Molecules are chosen to fill series, and some have never been made.", "series": ["The ions of MCl2I, in the gas", "The ions of InIX2, in the gas", "The ions of InCl2X, in the gas", "The ions of InClₙI, in the gas", "The ions of InCl₃₋ₙIₙ, in the gas"], "method": {"structure": "The lowest form found of the neutral, a singlet, from starts that the learned potential OrbMol-v2 proposed. It was relaxed in ωB97X-D3(BJ), in PySCF.", "cross_section": "The binary-encounter-Bethe (BEB) model of Kim and Rudd (Phys. Rev. A 50, 3954), a formula with no fitted constant, on the binding and kinetic energies of Hartree–Fock orbitals from PySCF 2.15.1. Those are in def2-TZVP. The level with the largest share (92%) of the orbital that ωB97X-D3(BJ)'s ion lacks is moved to ωB97M-V's vertical ionisation energy, as is any that lies above that, and the others keep Hartree–Fock's energies, which are often too deep. The rates depend strongly on those levels, so they're rougher than the peak. It's the total over all the ions that a collision gives, but leaves out excitation followed by autoionisation. Orbitals of like energies are listed together. Atoms beyond Ne have that basis uncontracted, and SBKJC core potentials, after Huo and Kim (Chem. Phys. Lett. 319, 576). Ionisation from those cores is left out.", "on_G₀W₀'s_levels": "The same sum, on ωB97X-D3(BJ)'s orbitals in that basis, with their binding energies from PySCF's G₀W₀ (density-fitted, by analytic continuation), and with no level moved. Each estimates a band of the photoelectron spectrum, without spin–orbit coupling, though beyond about 20 eV a real band often breaks up into satellites. Levels that DFT puts deeper than 40 eV only keep DFT's energies, and are marked so. A level's make-up is Löwdin's, in the free atoms' orbitals.", "dipole_and_polarisability": "ωB97M-V without its VV10 term, in PySCF, with all electrons in x2c-TZVPPall and diffuse functions. The polarisability is the electronic part alone, from the dipole in small static fields."}, "checks_against_measurements": ["On 13 measured peak cross sections of main-group molecules (etchants, CO2 and halides of Si, Ga, Ge and Sn), BEB on Hartree–Fock's levels is off by a mean of 1.54 Å² (20.6%), and it misses the limits that were set beforehand (20% in values, 50% in their differences, and 85% of those with the right sign). Its mean signed error is -9.8%, and its largest is 3.71 Å². Its differences between related molecules are 38% off, and 10 of the 11 that are clearly not zero have the right sign. On those 13, BEB on G₀W₀'s levels is off by 22.7%, and misses the limits too. On 7 more (alcohols, oxides of nitrogen and C2H2), which are too few to judge, the two are off by 12.5% and 20.6%, or 16.1% and 19.5% with a rough value for SiMe4.", "The rates, and the cross sections away from the peak, aren't checked.", "On 240 measured photoelectron bands up to 20 eV, of 50 small closed-shell molecules with no metal (matched in order), G₀W₀ is off by a mean of 0.24 eV (1.6%) and at most 1.0 eV, which passes the limit of 3% that was set beforehand. On 58 measured first bands of closed shells, many with heavy atoms, G₀W₀ is off by a mean of 0.15 eV (1.3%) and at most 0.5 eV, which passes the limit of 3% that was set beforehand. Radicals' aren't checked.", "On 16 measured polarisabilities (of hydrides, halides, three metallocenes and OsO4), ωB97M-V is off by a mean of 0.31 Å³ (3.6%), which passes the limit of 6% that was set beforehand, as do its trends. It had no case like this one, so this counts as unchecked."], "vertical_ionisation_energy_eV": {"ωB97M-V": 10.17, "PBE0-D3(BJ)": 10.15, "r²SCAN-D4": 10.0, "B2GP-PLYP-D3(BJ)": 10.19, "CCSD(T)": 10.23}, "Hartree–Fock_orbitals_[binding_eV,kinetic_eV,electrons]": [[10.9, 14.4, 2, "moved to the ionisation energy"], [11.0, 13.6, 2], [12.0, 22.1, 2], [12.6, 24.3, 4], [13.3, 20.9, 4], [13.8, 24.2, 2], [15.8, 21.1, 2], [24.7, 14.4, 2], [28.6, 50.5, 4], [30.4, 121.2, 6], [31.0, 86.1, 4], [99.7, 89.6, 6], [147.0, 59.7, 2]], "BEB_cross_section_Å²": {"12 eV": 0.51, "15 eV": 2.59, "20 eV": 6.29, "30 eV": 10.6, "50 eV": 13.8, "70 eV": 14.3, "100 eV": 13.6, "200 eV": 10.6, "500 eV": 6.18, "1000 eV": 3.75}, "its_peak": {"eV": 67, "Å²": 14.3}, "BEB_rate_coefficient_for_Maxwellian_electrons_m³_per_s": {"kT = 2 eV": {"value": 3.7e-16, "with_the_methods'_highest_and_lowest_ionisation_energies": [3.6e-16, 3.9e-16]}, "kT = 3 eV": {"value": 3.3e-15, "with_the_methods'_highest_and_lowest_ionisation_energies": [3.2e-15, 3.4e-15]}, "kT = 5 eV": {"value": 2.2e-14, "with_the_methods'_highest_and_lowest_ionisation_energies": [2.1e-14, 2.2e-14]}, "kT = 10 eV": {"value": 1.1e-13, "with_the_methods'_highest_and_lowest_ionisation_energies": [1.1e-13, 1.1e-13]}}, "on_G₀W₀'s_levels": {"G₀W₀_levels_[binding_eV,kinetic_eV,electrons,make-up]": [[10.6, 14.7, 4, "92% I 5p"], [11.4, 24.4, 2, "62% Cl 3p, 34% I 5p"], [11.9, 24.7, 4, "99% Cl 3p"], [12.4, 21.5, 2, "86% Cl 3p"], [12.6, 19.4, 2, "58% Cl 3p, 29% I 5p"], [13.0, 24.5, 2, "85% Cl 3p"], [15.1, 21.2, 2, "49% Cl 3p, 29% In 5s"], [21.6, 18.6, 2, "80% I 5s"], [24.3, 62.7, 2, "52% Cl 3s, 40% In 4d"], [24.8, 66.1, 2, "47% Cl 3s, 44% In 4d"], [26.4, 118.3, 6, "98% In 4d"], [26.6, 70.6, 4, "56% In 4d, 38% Cl 3s"], [87.2, 89.8, 6, "100% In 4p", "DFT's"], [130.4, 60.5, 2, "100% In 4s", "DFT's"]], "BEB_cross_section_Å²": {"12 eV": 0.575, "15 eV": 3.14, "20 eV": 7.09, "30 eV": 11.8, "50 eV": 15.2, "70 eV": 15.6, "100 eV": 14.9, "200 eV": 11.5, "500 eV": 6.73, "1000 eV": 4.08}, "its_peak": {"eV": 66, "Å²": 15.7}, "BEB_rate_coefficient_for_Maxwellian_electrons_m³_per_s": {"kT = 2 eV": 4.4e-16, "kT = 3 eV": 3.8e-15, "kT = 5 eV": 2.5e-14, "kT = 10 eV": 1.2e-13}, "agreement": "Its first level, at 10.49 eV, is 1% above ωB97M-V's vertical ionisation energy without its spin–orbit shift. Its peak is 10% above that on Hartree–Fock's levels, and its rate at kT = 3 eV is 16% above theirs."}, "in_ωB97M-V": {"dipole_moment_D": 1.33, "mean_polarisability_Å³": 14.7}, "atoms_in_ωB97X-D3(BJ)_Å": "In 0.000 0.000 0.000; Cl 2.247 0.215 0.398; Cl -1.090 1.875 -0.741; I -1.239 -2.230 0.367", "run_times": ["ωB97X-D3(BJ) relaxations of a neutral species, with its vibrations, and its single points in four functionals and with spin–orbit coupling, and its ions at that structure, its Hartree–Fock orbitals and its dipole in small fields, in PySCF (4 atoms): 266 s on 8 vCPUs (AMD EPYC).", "ωB97X-D3(BJ) single points of a neutral and its cation, with the neutral's Hartree–Fock orbitals and G0W0 levels, in PySCF (4 atoms): 43 s on 4 vCPUs (AMD EPYC)."]}